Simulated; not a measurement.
{"formula": "CaMgSnO4", "space_group": "Imma", "property": "relaxed structure and formation energy", "method": {"name": "r²SCAN", "program": "dft", "known_error": "On oxides and halides in our tests, it missed measured formation enthalpies by 0.07 eV per atom and volumes by 1% on average. Its competing phases and elements may have used any of our builds. Put on one zero, their energies agreed within 0.13 meV per atom in nine of ten, but about one magnetic run in fifty ended in another state."}, "notes": ["A learned potential took the relaxation's first steps, and DFT finished it. No distortion of lower symmetry was looked for, except any that an order of spins or orbitals brings, so the crystal may be unstable against one.", "The values with spin–orbit coupling rest on a further run, with no atom moved. All the others leave it out.", "The hull is built from a list of measured and predicted phases of these elements, in the same method. Most of those were relaxed by a learned potential and then loosely by DFT, which in a few left the potential's cell as it was.", "A label such as O1 counts that element's sites, in the structure's order.", "The formation energy is relative to fcc Ca, hcp Mg, grey Sn and O₂ molecules.", "Our list of phases has no other structure of this formula, so none was compared.", "The gap in r²SCAN is typically 20 to 30% too narrow, by our tests."], "values": {"formation_energy_eV_per_atom": -2.567, "energy_above_hull_meV_per_atom": 68, "cohesive_energy_eV_per_atom": 5.2, "band_gap_eV": 3.19, "gap_is_direct": false, "least_direct_gap_eV": 3.43, "density_g_per_cm3": 4.48, "volume_Å3_per_atom": 13.08, "magnetic_order": "none", "formation_energy_with_spin_orbit_eV_per_atom": -2.564, "band_gap_with_spin_orbit_eV": 3.19, "least_direct_gap_with_spin_orbit_eV": 3.43, "dimensions_of_bonding": 3, "is_polar": false, "nearest_neighbours_Å": {"Sn–O": 2.04, "Mg–O": 2.13, "Ca–O": 2.19}, "neighbours": {"Ca": "4 O (2 at 2.19 and 2 at 2.22 Å) [CaO₄ tetrahedron]", "Mg": "6 O (4 at 2.13 and 2 at 2.18 Å) [MgO₆ octahedron, angles 80 to 100°]", "Sn": "6 O (2 at 2.04 and 4 at 2.11 Å) [SnO₆ octahedron, angles 82 to 98°]", "O1": "1 Sn at 2.04 Å, 2 Mg at 2.13 Å and 1 Ca at 2.19 Å", "O2": "2 Sn at 2.11 Å, 1 Mg at 2.18 Å and 1 Ca at 2.22 Å"}, "shortest_distances_of_other_pairs_Å": {"Mg–Mg": 3.18, "Mg–Sn": 3.19, "Sn–Sn": 3.2, "Ca–Sn": 3.65, "Ca–Mg": 3.72, "Ca–Ca": 3.79}, "lowest_mixture_of_other_formulas": [{"formula": "CaSnO3", "space_group": "Pnma", "share_of_atoms": 0.714, "formation_energy_eV_per_atom": -2.5, "structure_is_from": "the Materials Project"}, {"formula": "MgO", "space_group": "Fm-3m", "share_of_atoms": 0.286, "formation_energy_eV_per_atom": -2.973, "structure_is_from": "the Materials Project"}], "energy_above_that_mixture_meV_per_atom": 68}, "structure": {"cell": {"a": 6.365, "b": 6.393, "c": 9.001}, "sites": [["Ca", "4e", 0, 0.25, 0.6356], ["Mg", "4c", 0.25, 0.25, 0.25], ["Sn", "4a", 0, 0, 0], ["O", "8h", 0, 0.0309, 0.2253], ["O", "8i", 0.2171, 0.25, 0.0088]], "relaxed_in": "r²SCAN", "before_relaxation": {"source": "a calculated one from the Alexandria database", "space_group": "Imma", "cell": {"a": 6.422, "b": 6.475, "c": 9.117}, "sites": [["Ca", "4e", 0, 0.25, 0.6363], ["Mg", "4c", 0.25, 0.25, 0.25], ["Sn", "4a", 0, 0, 0], ["O", "8h", 0, 0.03, 0.2255], ["O", "8i", 0.2192, 0.25, 0.0094]]}}, "notes_on_the_results": {"notes": ["Through its 4 O, Ca shares corners with 6 Mg and 6 Sn. Through its 6 O, Mg shares edges with 2 Mg and 4 Sn, and corners with 6 Ca. Through its 6 O, Sn shares edges with 4 Mg and 2 Sn, and corners with 6 Ca.", "No moments survive from a start with parallel spins.", "The band gap is indirect, from the zone-boundary point k = (0, 0, 1) to Γ. The least direct gap lies at Γ. Here k is in the reciprocal axes of the conventional cell."]}, "run_times": {"relaxation_and_ground_state": ["The learned potential PET-MAD, first guess at the structure, which DFT may not use (14 atoms): 15 s on 4 vCPUs (AMD EPYC).", "r²SCAN single point, 3 runs (14 atoms): from 8 s (3×3×3 k-mesh) to 16 s (192 k-points) on 4 vCPUs (AMD EPYC), summing to 37 s.", "r²SCAN relaxation (14 atoms, 48 k-points, 4 steps): 10 s on 4 vCPUs (AMD EPYC).", "r²SCAN single point with band energies, 2 runs (14 atoms, 48 k-points): 7 s (bands at 8 k-points) and 18 s (bands at 76 k-points) on 4 vCPUs (AMD EPYC).", "r²SCAN+SOC single point with band energies (14 atoms, 3×3×3 k-mesh, bands at 10 k-points): 7 s on 16 vCPUs (AMD EPYC).", "Together these used 7.7 vCPU-minutes."]}}